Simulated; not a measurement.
{"formula": "La2Ru2Ge2B", "space_group": "C2/m", "property": "Bader charges", "method": {"name": "r²SCAN, with Bader's analysis of the density", "program": "our DFT code", "known_error": "In our tests on over 100 crystals, our DFT code's and VASP's mean charges of an element differed by 0.01 e in the median, and by about 0.3 e at most, in perchlorates, where our DFT code's match a calculation with all the electrons."}, "notes": ["A Bader charge is not an oxidation state: in a salt it's usually smaller, and in an alloy it also counts how the atoms share the space.", "Our own script averages the atoms' charges, and gives any maximum of the density on a bond between two like atoms of a non-metal or metalloid to those atoms.", "Electrons between the atoms, as in an electride, count as an atom's unless the density has a maximum there."], "structure": {"cell": {"a": 11.506, "b": 4.337, "c": 7.377, "beta": 130.08}, "sites": [["La", "4i", 0.4409, 0, 0.1814], ["Ru", "4i", 0.2025, 0, 0.3121], ["Ge", "4i", 0.1754, 0, 0.6178], ["B", "2a", 0, 0, 0]], "relaxed_in": "r²SCAN", "starting_structure": "a calculated one from the Alexandria database"}, "values": {"mean_charges_e": {"La": 1.55, "Ru": -0.81, "Ge": -0.54, "B": -0.42}, "mean_basin_volumes_Å3": {"La": 22.3, "Ru": 20.8, "Ge": 21.4, "B": 12.0}}, "ground_state": {"method": "r²SCAN", "program": "our DFT code", "energy_above_hull_meV_per_atom": 0, "magnetic_order": "none"}, "run_times": {"this_property": ["Our DFT code, r²SCAN single point with Bader charges (7 atoms, 672 k-points): 11 s on 16 vCPUs (AMD EPYC)."]}}